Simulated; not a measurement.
{"formula": "Ag3Ni2O4", "space_group": "P6_3/mmc", "property": "Bader charges", "method": {"name": "r²SCAN, with Bader's analysis of the density", "program": "our DFT code", "known_error": "In our tests on over 100 crystals, our DFT code's and VASP's mean charges of an element differed by 0.01 e in the median, and by about 0.3 e at most, in perchlorates, where our DFT code's match a calculation with all the electrons."}, "notes": ["Sites are numbered by element in the order of the structure's list, and are given only where an element's atoms differ by 0.05 e or more.", "A Bader charge is not an oxidation state: in a salt it's usually smaller, and in an alloy it also counts how the atoms share the space.", "Our own script averages the atoms' charges, and gives any maximum of the density on a bond between two like atoms of a non-metal or metalloid to those atoms.", "Electrons between the atoms, as in an electride, count as an atom's unless the density has a maximum there.", "The remaining notes are on the crystal's structure and ground state.", "Without a U, r²SCAN can turn an insulating oxide or halide with moments into a metal.", "r²SCAN can give a metal moments that are too large, or that the real one lacks, and can choose the wrong order."], "caution": "The crystal's structure or ground state is in some doubt; see the notes after the results.", "structure": {"cell": {"a": 2.914, "c": 28.408}, "sites": [["Ag", "2c", "1/3", "2/3", 0.25], ["Ag", "4f", "1/3", "2/3", 0.0402], ["Ni", "4f", "1/3", "2/3", 0.6424], ["O", "4e", 0, 0, 0.1066], ["O", "4f", "1/3", "2/3", 0.1767]], "relaxed_in": "r²SCAN", "starting_structure": "a measured one from the Crystallography Open Database"}, "values": {"mean_charges_e": {"Ag": 0.4, "Ni": 1.42, "O": -1.01}, "charges_of_unlike_sites_e": {"Ag1": 0.53, "Ag2": 0.33}, "mean_basin_volumes_Å3": {"Ag": 16.3, "Ni": 7.5, "O": 10.2}}, "ground_state": {"method": "r²SCAN", "program": "our DFT code", "energy_above_hull_meV_per_atom": 23, "magnetic_order": "ferromagnetic", "kind_of_order_is_decided_in_this_method": false}, "notes_on_the_results": {"notes": ["The remaining notes are on the crystal's structure and ground state.", "The magnetic order is undecided, since the lowest states are too close to rank with confidence."]}, "run_times": {"this_property": ["Our DFT code, r²SCAN single point with Bader charges (18 atoms, 578 k-points, spin-polarised): 46 s on 16 vCPUs (AMD EPYC)."]}}